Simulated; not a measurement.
{"formula": "CaMgBi", "space_group": "I4/mmm", "property": "optical response and colour of a metal", "method": {"name": "r²SCAN+rVV10", "program": "dft", "known_error": "In our tests on 21 metals, its reflectance near 633 nm missed the measured one by 4 percentage points in the median, but by 19 to 28 in copper, TiN and AuAl₂, and in an earlier test by 38 in VN."}, "notes": ["The spectrum is that of independent particles, without local fields or spin–orbit coupling. The free electrons' damping isn't calculated, but taken as 0.1 eV. The transitions between bands are smeared by 0.1 eV, and their lifetimes, which would smooth peaks and dips, are left out.", "A reflectance is a flat surface's at normal incidence, and the colour is that of its mirror reflection in daylight. They and ε are means over polarisations. The film is free-standing and has that mean ε, and the sunlight is AM1.5G. The sphere is far smaller than the wavelength, and a value for a range is a mean over photon energy.", "The lowest plasmon is taken as the first energy at which ε₁ rises through zero with an ε₂ under 2, or under 5 if that zero is sharp. The strongest peak of energy loss can lie far higher. Over 8 eV ε₁ often grazes zero, so the plasmon can be many eV wide, and another zero could have counted. Its energy hasn't been tested against measurement."], "structure": {"cell": {"a": 4.522, "c": 16.34}, "sites": [["Ca", "4e", 0, 0, 0.1662], ["Mg", "4c", 0, 0.5, 0], ["Bi", "4e", 0, 0, 0.3662]], "relaxed_in": "r²SCAN+rVV10", "starting_structure": "a calculated one from the Alexandria database"}, "values": {"unscreened_plasma_energy_of_free_electrons_eV": 1.95, "least_unscreened_plasma_energy_over_polarisations_eV": 1.88, "polarisation_of_plasmon_and_onset": "none, as they are those of the mean ε", "lowest_plasmon_eV": 12.43, "interband_onset_eV": 0.77, "reflectance_percent": {"450 nm": 47, "550 nm": 46, "633 nm": 45, "650 nm": 45}, "permittivity_at_633_nm": {"ε1": 13, "ε2": 15}, "interband_ε2": {"0.5 eV": 0.24, "0.75 eV": 0.73, "1 eV": 7.1, "1.25 eV": 12, "1.5 eV": 11, "2 eV": 15, "3 eV": 20, "5 eV": 7.8}, "colour_CIELAB": {"L*": 73, "a*": -1, "b*": -2, "C*": 2}, "sunlight_absorbed_by_an_opaque_piece_percent": 56, "daylight_through_a_10_nm_film_percent": 25, "width_of_hyperbolic_range_eV": 0.0, "absorption_of_a_small_sphere_in_water_um2_per_um3": {"400 to 700 nm": 10, "700 to 1350 nm": 2.8}, "mean_interband_ε2_from_800_to_2500_nm": 6.6}, "ground_state": {"method": "r²SCAN+rVV10", "program": "dft", "energy_above_hull_meV_per_atom": 22, "magnetic_order": "none"}, "notes_on_the_results": {"notes": ["The free electrons' plasma energy is 1.95 eV (1.9 across c and 2.1 along c). The mean ε₁ first rises through zero at 0.44 eV, but with an ε₂ of 4.3 that is too damped to count as a plasmon. With such a loss a zero counts only if its width is under a fifth of its energy, and this one's width is 0.10 eV, which depends on the assumed damping. The lowest zero that is sharp, or has little loss, is the plasmon at 12.43 eV.", "Up to 8 eV, the mean ε₂ of the transitions between bands has a local peak of 20 at 3.0 eV. It first reaches 1 at 0.77 eV. A clear window, in which it stays under 1 just above the plasmon, is looked for only where the plasmon lies under 5 eV.", "The absorption of a small sphere of it in water has no strong, clear peak between 0.5 and 5 eV, but rises to 68 μm² per μm³ by 5 eV. The sphere's plasmon needs ε₁ near −3.5 and a small ε₂.", "From 3.07 eV to 3.19 eV, ε₁ is negative for one polarisation and positive for another, and that is the widest of several such stretches. But to count as hyperbolic it has to be larger in size than ε₂ in both, and no such range is 0.05 eV wide. Within that stretch it comes nearest at 3.13 eV, where ε is 2.0 + 18i across c and −2.4 + 23i along c."]}, "run_times": {"this_property": ["r²SCAN+rVV10 single point with independent-particle optics (6 atoms, 400 k-points, 56 empty bands, k·p interpolation between the k-points): 6.1 min on 4 vCPUs (Intel Xeon 6975P-C)."]}}